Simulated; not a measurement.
{"formula": "WFeSi", "space_group": "F-43m", "property": "relaxed structure and formation energy", "method": {"name": "r²SCAN", "program": "our DFT code", "known_error": "On alloys and other crystals with few anions or none in our tests, it missed measured formation enthalpies by 0.05 eV per atom and volumes by 1.5% on average. Its competing phases and elements may have used any of our builds. Put on one zero, their energies agreed within 0.13 meV per atom in nine of ten, but about one magnetic run in fifty ended in another state."}, "notes": ["A learned potential took the relaxation's first steps, and DFT finished it. No distortion of lower symmetry was looked for, except any that an order of spins or orbitals brings, so the crystal may be unstable against one.", "The values with spin–orbit coupling rest on a further run, with no atom moved. All the others leave it out. In our tests on six compounds, our DFT code and VASP differed by 0.01 eV per atom on average in the coupling's effect on the formation energy.", "The hull is built from a list of measured and predicted phases of these elements, in the same method. Most of those were relaxed by a learned potential and then loosely by DFT, which in a few left the potential's cell as it was.", "In our tests the cohesive energies of 22 transition metals missed by 0.4 eV per atom on average, and a compound carries its elements' errors in proportion.", "The formation energy is relative to bcc W, ferromagnetic bcc Fe and diamond Si.", "The relaxed crystal is itself among the listed phases, one from the Materials Project.", "r²SCAN puts the magnetic metals Cr, Fe and Co too low in energy beside many of their compounds, so one that has been made can seem unstable, most of all where that element is among its competing phases. In our tests, the formation energies of CoSb, Co₂P, Zr₂Co, HfCo₂, FeGe, FeSi and Cr₃Si lay about 0.1 to 0.2 eV per atom above measured ones, but those of Pt's alloys with Cr or Fe (CrPt₃, FePt, FePt₃ and Fe₃Pt) lay about as far below.", "In an intermetallic compound, boride, carbide or silicide of a transition metal, the gap in r²SCAN can be too wide as well as too narrow."], "caution": "Some of these results are doubtful; see the notes after them.", "structure": {"cell": {"a": 5.512}, "sites": [["W", "4a", 0, 0, 0], ["Fe", "4c", 0.25, 0.25, 0.25], ["Si", "4b", 0.5, 0.5, 0.5]], "relaxed_in": "r²SCAN", "before_relaxation": {"source": "a calculated one from the Materials Project", "space_group": "F-43m", "cell": {"a": 5.547}, "sites": [["W", "4a", 0, 0, 0], ["Fe", "4c", 0.25, 0.25, 0.25], ["Si", "4b", 0.5, 0.5, 0.5]]}}, "values": {"formation_energy_eV_per_atom": -0.163, "energy_above_hull_meV_per_atom": 97, "cohesive_energy_eV_per_atom": 5.93, "band_gap_eV": 0.17, "gap_is_direct": false, "least_direct_gap_eV": 0.95, "density_g_per_cm3": 10.62, "volume_Å3_per_atom": 13.95, "magnetic_order": "none", "formation_energy_with_spin_orbit_eV_per_atom": -0.145, "band_gap_with_spin_orbit_eV": 0.18, "least_direct_gap_with_spin_orbit_eV": 0.88, "dimensions_of_bonding": 3, "is_polar": false, "nearest_neighbours_Å": {"Fe–Si": 2.39, "W–Fe": 2.39}, "neighbours": {"W": "4 Fe at 2.39 Å and 6 Si at 2.76 Å", "Fe": "4 Si at 2.39 Å and 4 W at 2.39 Å", "Si": "4 Fe at 2.39 Å and 6 W at 2.76 Å"}, "shortest_distances_of_other_pairs_Å": {"W–W": 3.9, "Fe–Fe": 3.9, "Si–Si": 3.9}, "lowest_mixture_of_other_formulas": [{"formula": "W2Fe3Si", "space_group": "P6_3/mmc", "share_of_atoms": 0.667, "formation_energy_eV_per_atom": -0.153, "structure_is_from": "Alexandria"}, {"formula": "WSi2", "space_group": "I4/mmm", "share_of_atoms": 0.333, "formation_energy_eV_per_atom": -0.312, "structure_is_from": "the Materials Project"}], "energy_above_that_mixture_meV_per_atom": 43}, "notes_on_the_results": {"notes": ["With a gap as narrow as this crystal's, r²SCAN can put the wrong valley lowest, as it does in Ge.", "The crystal lies 97 meV per atom above another structure of this formula, one from our own calculations in space group Cmcm. That structure has a formation energy of −0.259 eV per atom and 12.3 Å³ per atom, and is listed with 12 atoms in its primitive cell. On its own mesh of k-points, that structure's gap is zero in r²SCAN.", "No lower state came from starting with parallel or opposed spins.", "The band gap is indirect, from L to X. The least direct gap lies at X."]}, "run_times": {"relaxation_and_ground_state": ["The learned potential PET-OMat, first guess at the structure, which DFT may not use (3 atoms): 7 s on 4 vCPUs (Intel Xeon).", "Our DFT code, r²SCAN single point, 9 runs: from 3 s (3 atoms, 1,024 k-points) to 17 s (6 atoms, 432 k-points, spin-polarised, light settings) on 4 vCPUs, summing to 71 s.", "Our DFT code, r²SCAN relaxation (3 atoms, 432 k-points, 4 steps): 7 s on 4 vCPUs (Intel Xeon Platinum 8488C).", "Our DFT code, r²SCAN single point with band energies, 2 runs (3 atoms, 8×8×8 k-mesh): 5 s (bands at 108 k-points) and 7 s (bands at 6 k-points) on 4 vCPUs (Intel Xeon).", "Our DFT code, r²SCAN+SOC single point with band energies (3 atoms, 7×7×7 k-mesh, bands at 8 k-points): 6 s on 4 vCPUs (Intel Xeon 6975P-C).", "Together these used 6.9 vCPU-minutes."]}}